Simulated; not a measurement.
{"formula": "Cd2SnO4", "space_group": "Pbam", "property": "relaxed structure and ground state", "method": {"name": "r²SCAN+rVV10", "program": "dft", "spin_orbit_shift_from": {"band gap": "r²SCAN+rVV10+SOC", "formation energy": "r²SCAN+rVV10+SOC"}, "in_general": "The crystal is relaxed with density functional theory in a plane-wave PAW code, using r²SCAN+rVV10, with spin. That is r²SCAN, a meta-GGA functional, with the nonlocal rVV10 term for dispersion forces. DFT starts from a learned potential's guess (PET-MAD or PET-OMat) where that lies near the starting structure, and from the starting structure too where the guess goes far. A few collinear magnetic orders are tried wherever a moment survives, and the relaxation keeps the starting symmetry unless such an order lowers it. All this is at 0 K, for perfectly ordered crystals, without zero-point energy, spin–orbit coupling or a Hubbard U."}, "values": {"volume_Å3_per_atom": 12.55, "density_g_per_cm3": 7.7, "formation_energy_eV_per_atom": -1.617, "cohesive_energy_eV_per_atom": 4.12, "band_gap_eV": 1.12, "least_direct_gap_eV": 1.15, "formation_energy_with_spin_orbit_eV_per_atom": -1.612, "band_gap_with_spin_orbit_eV": 1.12, "magnetic_order": "none"}, "structure": {"cell": {"a": 5.576, "b": 9.874, "c": 3.191}, "sites": [["Cd", "4g", 0.0606, 0.3233, 0], ["Sn", "2b", 0, 0, 0.5], ["O", "4g", 0.2345, 0.0411, 0], ["O", "4h", 0.1361, 0.8074, 0.5]], "relaxed_in": "r²SCAN+rVV10", "starting_structure": "a measured one from the Crystallography Open Database", "before_relaxation": {"space_group": "Pbam", "cell": {"a": 5.546, "b": 9.888, "c": 3.193}, "sites": [["Cd", "4g", 0.058, 0.32, 0], ["Sn", "2b", 0, 0, 0.5], ["O", "4g", 0.21, 0.05, 0], ["O", "4h", 0.13, 0.81, 0.5]]}}, "measured": ["Measured at an unlisted temperature: a = 5.546 Å, b = 9.888 Å and c = 3.193 Å (Trömel, Zeitschrift für anorganische und allgemeine Chemie 371, 237, 1969; COD 1522049). The relaxed volume is 0.3% larger. In the measured cell, the relaxed fractional coordinates put every atom within 0.17 Å of its measured place."], "notes_on_the_results": {"notes": ["Relaxed Cd₂SnO₄: space group Pbam, 14 atoms in the primitive cell, 12.55 Å³ per atom, 7.70 g/cm³", "Neighbours: Cd has 7 O (6 at 2.26 to 2.43 and 1 at 2.95 Å). Sn has 6 O (2 at 2.05 and 4 at 2.10 Å) [SnO₆ octahedron, angles 81 to 99°]. O1 has 2 Sn at 2.10 Å and 3 Cd (1 at 2.26, 1 at 2.43 and 1 at 2.95 Å). O2 has 1 Sn at 2.05 Å and 4 Cd at 2.33 Å. The shortest Cd–Cd distance is 3.14 Å, Sn–Sn 3.19 Å and Cd–Sn 3.40 Å.", "DFT ends in this structure both from the starting structure and from a learned potential's guess.", "Formation energy: −1.617 eV per atom, from hcp Cd (space group P6_3/mmc), grey Sn (space group Fd-3m) and O₂ molecules.", "Magnetism: no moments survive from a start with parallel spins.", "Band gap (r²SCAN+rVV10): 1.12 eV, indirect, from the zone-boundary point k = (0, 0, 0.5) to Γ. The least direct gap is 1.15 eV, at Γ. Here k is in the reciprocal axes of the conventional cell.", "Band gap in r²SCAN+rVV10, with spin–orbit coupling: 1.12 eV, against 1.12 eV without it. With it the least direct gap is 1.14 eV.", "In r²SCAN+rVV10 the coupling raises the formation energy by 0.005 eV per atom, to −1.612."]}, "run_times": {"this_calculation": ["r²SCAN+rVV10 single point, 4 runs (14 atoms): from 9 s (36 k-points) to 34 s (60 k-points, spin-polarised) on 4 vCPUs, summing to 98 s.", "r²SCAN+rVV10 relaxation (14 atoms, 60 k-points, 6 steps): 8 s on 16 vCPUs (AMD EPYC).", "r²SCAN+rVV10 relaxation (14 atoms, 36 k-points, 6 steps): 22 s on 4 vCPUs (Intel Xeon).", "r²SCAN+rVV10 single point with band energies (14 atoms, 60 k-points, bands at 91 k-points): 5 s on 16 vCPUs (AMD EPYC).", "r²SCAN+rVV10 single point with band energies, 2 runs (14 atoms, 60 k-points): 7 s (bands at 10 k-points) and 13 s (bands at 18 k-points) on 4 vCPUs.", "r²SCAN+rVV10+SOC single point with band energies (14 atoms, 36 k-points, bands at 12 k-points): 14 s on 16 vCPUs (AMD EPYC).", "Together these used 17 vCPU-minutes."]}}